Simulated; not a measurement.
{"formula": "Ba2PdAl2", "space_group": "R-3m", "property": "magnetic moments under pressure", "method": {"name": "r²SCAN, from cells of slightly less and more volume with the shape and atoms relaxed, at 0 K", "program": "dft", "known_error": "In our tests of r²SCAN on three strongly magnetic metals, the net moment's fall with pressure was within 12% of the measured one in two of them, but three times too small in YFe₂, and in 29 crystals whose d ln m/d ln V was 1 or more, another meta-GGA found no magnetic order in half, and typically differed by a factor of two in the rest."}, "caution": "Some of these results are doubtful; see the notes after them.", "structure": {"cell": {"a": 4.359, "c": 30.57}, "sites": [["Ba", "6c", 0, 0, 0.4307], ["Pd", "3a", 0, 0, 0], ["Al", "6c", 0, 0, 0.3151]], "relaxed_in": "r²SCAN", "starting_structure": "a calculated one from the Alexandria database"}, "values": {"log_moment_slope_with_log_volume": -0.79, "hydrostatic_bulk_modulus_GPa": 19.2}, "ground_state": {"method": "r²SCAN", "program": "dft", "energy_above_hull_meV_per_atom": 19, "magnetic_order": "antiferromagnetic"}, "notes_on_the_results": {"notes": ["With 2% less and more volume (steps of 0.02 in ln V), and the shape and atoms relaxed, in the same magnetic order, the pressure changes by +0.39 and −0.38 GPa, which is a bulk modulus of 19.2 GPa. Each 1% of volume changes a by 0.18% and c by 0.64%.", "The integral of the spin density's size, which is 0.29 μB per atom, changes by +1.29% when squeezed and by −1.87% when stretched, so d ln m/d ln V is −0.79.", "In this method a strain lowers the structure's energy, so it is mechanically unstable, and these results are for it with its symmetry kept.", "The remaining notes are on the crystal's structure and ground state.", "Only some starts reach its moments, and DFT often gives such a metal moments that the real one lacks, so this one's may not be real."]}, "run_times": {"this_property": ["r²SCAN relaxation in a fixed cell, 5 runs (10 atoms, 361 k-points, spin-polarised): from 20 s to 28 s (both of those: 3 steps) on 16 vCPUs (AMD EPYC), summing to 2.0 min."]}}